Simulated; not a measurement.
{"series": "Core levels of the products of the adsorption of InMe3 on the bare (100) faces of group IV", "what_changes": "the crystal", "about": "These values are gathered from the members' own records, and the series may have further members that aren't given here. A pair of members is compared in the methods that have both. The methods disagree on it if two put it in opposite orders, each by more than any stated margin, and it's otherwise too close to tell if one is within that margin. Signs are counted likewise. A percentage is null where the mean size is within the margin. Agreement between methods doesn't show that they're right.", "quantities": [{"quantity": "In 3d5/2 binding energy from the clean face's vacuum level, in eV", "methods_and_checks": ["Plane-wave PAW DFT in VASP 6.6.1, as the difference of total energies with and without a core hole, corrected on a surface for the hole's periodic images. Each functional takes the same structure, which r²SCAN+rVV10 in our DFT code relaxed, mostly from a learned potential's proposal. Each element's binding energies are tied to one measured line, so the functionals' agreement on their size shows little, and it's their changes between members that test them. The runs have a frozen core, and on our test molecules r²SCAN's 2p shifts of Al, Si, P and S were on average 6 to 7% larger than all-electron PySCF's, by up to 0.6 eV, and some metals' were off by as large a share or more. A small shift whose initial- and final-state parts nearly cancel can be off by a larger one. A member with unlike atoms of an element gives the sort that its note names. Unless the quantity names an element, that atom can be of another element from one member to the next, as the one that binds comes first. Outside metals each face has its own zero, its vacuum level, so a change of binding energy between faces includes that of their potentials, and spectra wouldn't show it as it stands. Members can differ in their site and coverage, and their own records have the known errors."], "members": [{"member": "bare Si(100), with buckled dimers (p(2×2))", "note": "3d5/2 of In in CH3In, bonded to C, and to 2 Si of the surface; its sort is unchecked against measurements", "r²SCAN": 449.43, "HSE06": 449.48, "PBEsol": 449.32}, {"member": "bare Si₀.₅Ge₀.₅(100), with buckled dimers (p(2×2))", "note": "3d5/2 of In in CH3In, bonded to C, and to Si and Ge of the surface; its sort is unchecked against measurements", "r²SCAN": 449.33, "HSE06": 449.36, "PBEsol": 449.21}, {"member": "bare Ge(100), with buckled dimers (p(2×2))", "note": "3d5/2 of In in C2H6In, bonded to 2 C, and to Ge of the surface; its sort is unchecked against measurements", "r²SCAN": 449.27, "HSE06": 449.25, "PBEsol": 449.16}], "agreement": {"margin": 0.1, "all methods": {"on_each_member's_sign": {"agree": 3, "disagree": 0}, "on_each_pair's_order": {"agree": 1, "disagree": 0, "too_close_to_tell": 2}}, "HSE06 against r²SCAN": {"on_each_member's_sign": {"agree": 3, "disagree": 0}, "on_each_pair's_order": {"agree": 1, "disagree": 0, "too_close_to_tell": 2}, "mean_difference": 0.02, "mean_absolute_difference_as_percent_of_the_mean_size": 0.0, "mean_absolute_difference_in_changes_between_members_as_percent_of_their_mean_size": 43.7}, "PBEsol against r²SCAN": {"on_each_member's_sign": {"agree": 3, "disagree": 0}, "on_each_pair's_order": {"agree": 1, "disagree": 0, "too_close_to_tell": 2}, "mean_difference": -0.113, "mean_absolute_difference_as_percent_of_the_mean_size": 0.0, "mean_absolute_difference_in_changes_between_members_as_percent_of_their_mean_size": 6.3}}}, {"quantity": "shift from free InMe3's In bonded to 3 C, in eV", "methods_and_checks": ["Plane-wave PAW DFT in VASP 6.6.1, as the difference of total energies with and without a core hole, corrected on a surface for the hole's periodic images. Each functional takes the same structure, which r²SCAN+rVV10 in our DFT code relaxed, mostly from a learned potential's proposal. Each element's binding energies are tied to one measured line, so the functionals' agreement on their size shows little, and it's their changes between members that test them. The runs have a frozen core, and on our test molecules r²SCAN's 2p shifts of Al, Si, P and S were on average 6 to 7% larger than all-electron PySCF's, by up to 0.6 eV, and some metals' were off by as large a share or more. A small shift whose initial- and final-state parts nearly cancel can be off by a larger one. A member with unlike atoms of an element gives the sort that its note names. Unless the quantity names an element, that atom can be of another element from one member to the next, as the one that binds comes first. Outside metals each face has its own zero, its vacuum level, so a change of binding energy between faces includes that of their potentials, and spectra wouldn't show it as it stands. Members can differ in their site and coverage, and their own records have the known errors."], "members": [{"member": "bare Si(100), with buckled dimers (p(2×2))", "note": "3d5/2 of In in CH3In, bonded to C, and to 2 Si of the surface; counted from free InMe3's In bonded to 3 C; its sort is unchecked against measurements", "r²SCAN": -1.06, "HSE06": -1.01, "PBEsol": -1.18}, {"member": "bare Si₀.₅Ge₀.₅(100), with buckled dimers (p(2×2))", "note": "3d5/2 of In in CH3In, bonded to C, and to Si and Ge of the surface; counted from free InMe3's In bonded to 3 C; its sort is unchecked against measurements", "r²SCAN": -1.16, "HSE06": -1.13, "PBEsol": -1.3}, {"member": "bare Ge(100), with buckled dimers (p(2×2))", "note": "3d5/2 of In in C2H6In, bonded to 2 C, and to Ge of the surface; counted from free InMe3's In bonded to 3 C; its sort is unchecked against measurements", "r²SCAN": -1.23, "HSE06": -1.24, "PBEsol": -1.35}], "agreement": {"margin": 0.1, "all methods": {"on_each_member's_sign": {"agree": 3, "disagree": 0}, "on_each_pair's_order": {"agree": 1, "disagree": 0, "too_close_to_tell": 2}}, "HSE06 against r²SCAN": {"on_each_member's_sign": {"agree": 3, "disagree": 0}, "on_each_pair's_order": {"agree": 1, "disagree": 0, "too_close_to_tell": 2}, "mean_difference": 0.0233, "mean_absolute_difference_as_percent_of_the_mean_size": 2.6, "mean_absolute_difference_in_changes_between_members_as_percent_of_their_mean_size": 35.3}, "PBEsol against r²SCAN": {"on_each_member's_sign": {"agree": 3, "disagree": 0}, "on_each_pair's_order": {"agree": 1, "disagree": 0, "too_close_to_tell": 2}, "mean_difference": -0.127, "mean_absolute_difference_as_percent_of_the_mean_size": 11.0, "mean_absolute_difference_in_changes_between_members_as_percent_of_their_mean_size": 11.8}}}, {"quantity": "C 1s binding energy from the clean face's vacuum level, in eV", "methods_and_checks": ["Plane-wave PAW DFT in VASP 6.6.1, as the difference of total energies with and without a core hole, corrected on a surface for the hole's periodic images. Each functional takes the same structure, which r²SCAN+rVV10 in our DFT code relaxed, mostly from a learned potential's proposal. Each element's binding energies are tied to one measured line, so the functionals' agreement on their size shows little, and it's their changes between members that test them. The runs have a frozen core, and on our test molecules r²SCAN's 2p shifts of Al, Si, P and S were on average 6 to 7% larger than all-electron PySCF's, by up to 0.6 eV, and some metals' were off by as large a share or more. A small shift whose initial- and final-state parts nearly cancel can be off by a larger one. A member with unlike atoms of an element gives the sort that its note names. Unless the quantity names an element, that atom can be of another element from one member to the next, as the one that binds comes first. Outside metals each face has its own zero, its vacuum level, so a change of binding energy between faces includes that of their potentials, and spectra wouldn't show it as it stands. Members can differ in their site and coverage, and their own records have the known errors."], "members": [{"member": "bare Si(100), with buckled dimers (p(2×2))", "note": "1s of C in CH3, bonded to 3 H, and to Si of the surface; its sort is unchecked against measurements", "r²SCAN": 289.0, "HSE06": 289.0, "PBEsol": 288.99}, {"member": "bare Si₀.₅Ge₀.₅(100), with buckled dimers (p(2×2))", "note": "1s of C in CH3, bonded to 3 H, and to Si of the surface; its sort is unchecked against measurements", "r²SCAN": 288.89, "HSE06": 288.87, "PBEsol": 288.87}, {"member": "bare Ge(100), with buckled dimers (p(2×2))", "note": "1s of C in CH3, bonded to 3 H, and to Ge of the surface; its sort is unchecked against measurements", "r²SCAN": 288.59, "HSE06": 288.57, "PBEsol": 288.6}], "agreement": {"margin": 0.1, "all methods": {"on_each_member's_sign": {"agree": 3, "disagree": 0}, "on_each_pair's_order": {"agree": 3, "disagree": 0}}, "HSE06 against r²SCAN": {"on_each_member's_sign": {"agree": 3, "disagree": 0}, "on_each_pair's_order": {"agree": 3, "disagree": 0}, "mean_difference": -0.0133, "mean_absolute_difference_as_percent_of_the_mean_size": 0.0, "mean_absolute_difference_in_changes_between_members_as_percent_of_their_mean_size": 4.9}, "PBEsol against r²SCAN": {"on_each_member's_sign": {"agree": 3, "disagree": 0}, "on_each_pair's_order": {"agree": 3, "disagree": 0}, "mean_difference": -0.00667, "mean_absolute_difference_as_percent_of_the_mean_size": 0.0, "mean_absolute_difference_in_changes_between_members_as_percent_of_their_mean_size": 7.3}}}, {"quantity": "shift from free InMe3's C bonded to 3 H and In, in eV", "methods_and_checks": ["Plane-wave PAW DFT in VASP 6.6.1, as the difference of total energies with and without a core hole, corrected on a surface for the hole's periodic images. Each functional takes the same structure, which r²SCAN+rVV10 in our DFT code relaxed, mostly from a learned potential's proposal. Each element's binding energies are tied to one measured line, so the functionals' agreement on their size shows little, and it's their changes between members that test them. The runs have a frozen core, and on our test molecules r²SCAN's 2p shifts of Al, Si, P and S were on average 6 to 7% larger than all-electron PySCF's, by up to 0.6 eV, and some metals' were off by as large a share or more. A small shift whose initial- and final-state parts nearly cancel can be off by a larger one. A member with unlike atoms of an element gives the sort that its note names. Unless the quantity names an element, that atom can be of another element from one member to the next, as the one that binds comes first. Outside metals each face has its own zero, its vacuum level, so a change of binding energy between faces includes that of their potentials, and spectra wouldn't show it as it stands. Members can differ in their site and coverage, and their own records have the known errors."], "members": [{"member": "bare Si(100), with buckled dimers (p(2×2))", "note": "1s of C in CH3, bonded to 3 H, and to Si of the surface; counted from free InMe3's C bonded to 3 H and In; its sort is unchecked against measurements", "r²SCAN": -0.35, "HSE06": -0.39, "PBEsol": -0.49}, {"member": "bare Si₀.₅Ge₀.₅(100), with buckled dimers (p(2×2))", "note": "1s of C in CH3, bonded to 3 H, and to Si of the surface; counted from free InMe3's C bonded to 3 H and In; its sort is unchecked against measurements", "r²SCAN": -0.46, "HSE06": -0.52, "PBEsol": -0.6}, {"member": "bare Ge(100), with buckled dimers (p(2×2))", "note": "1s of C in CH3, bonded to 3 H, and to Ge of the surface; counted from free InMe3's C bonded to 3 H and In; its sort is unchecked against measurements", "r²SCAN": -0.76, "HSE06": -0.82, "PBEsol": -0.87}], "agreement": {"margin": 0.1, "all methods": {"on_each_member's_sign": {"agree": 3, "disagree": 0}, "on_each_pair's_order": {"agree": 3, "disagree": 0}}, "HSE06 against r²SCAN": {"on_each_member's_sign": {"agree": 3, "disagree": 0}, "on_each_pair's_order": {"agree": 3, "disagree": 0}, "mean_difference": -0.0533, "mean_absolute_difference_as_percent_of_the_mean_size": 10.2, "mean_absolute_difference_in_changes_between_members_as_percent_of_their_mean_size": 4.9}, "PBEsol against r²SCAN": {"on_each_member's_sign": {"agree": 3, "disagree": 0}, "on_each_pair's_order": {"agree": 3, "disagree": 0}, "mean_difference": -0.13, "mean_absolute_difference_as_percent_of_the_mean_size": 24.8, "mean_absolute_difference_in_changes_between_members_as_percent_of_their_mean_size": 7.3}}}, {"quantity": "shift from the substrate's own line, of a surface atom that the species has changed, in eV", "methods_and_checks": ["Plane-wave PAW DFT in VASP 6.6.1, as the difference of total energies with and without a core hole, corrected on a surface for the hole's periodic images. Each functional takes the same structure, which r²SCAN+rVV10 in our DFT code relaxed, mostly from a learned potential's proposal. Each element's binding energies are tied to one measured line, so the functionals' agreement on their size shows little, and it's their changes between members that test them. The runs have a frozen core, and on our test molecules r²SCAN's 2p shifts of Al, Si, P and S were on average 6 to 7% larger than all-electron PySCF's, by up to 0.6 eV, and some metals' were off by as large a share or more. A small shift whose initial- and final-state parts nearly cancel can be off by a larger one. A member with unlike atoms of an element gives the sort that its note names. Unless the quantity names an element, that atom can be of another element from one member to the next, as the one that binds comes first. Outside metals each face has its own zero, its vacuum level, so a change of binding energy between faces includes that of their potentials, and spectra wouldn't show it as it stands. Members can differ in their site and coverage, and their own records have the known errors."], "members": [{"member": "bare Si(100), with buckled dimers (p(2×2))", "note": "2p3/2 of surface Si bonded to 3 Si, and to C of the species; its sort is unchecked against measurements", "r²SCAN": 0.16, "HSE06": 0.16, "PBEsol": 0.14}, {"member": "bare Si₀.₅Ge₀.₅(100), with buckled dimers (p(2×2))", "note": "2p3/2 of surface Si bonded to 3 Ge, and to C of the species; its sort is unchecked against measurements", "r²SCAN": 0.12, "HSE06": 0.12, "PBEsol": 0.1}, {"member": "bare Ge(100), with buckled dimers (p(2×2))", "note": "3d5/2 of surface Ge bonded to 3 Ge, and to C of the species; its sort is unchecked against measurements", "r²SCAN": -0.05, "HSE06": -0.04, "PBEsol": -0.05}], "agreement": {"margin": 0.1, "all methods": {"on_each_member's_sign": {"agree": 1, "disagree": 0, "too_close_to_tell": 2}, "on_each_pair's_order": {"agree": 2, "disagree": 0, "too_close_to_tell": 1}}, "HSE06 against r²SCAN": {"on_each_member's_sign": {"agree": 2, "disagree": 0, "too_close_to_tell": 1}, "on_each_pair's_order": {"agree": 2, "disagree": 0, "too_close_to_tell": 1}, "mean_difference": 0.00333, "mean_absolute_difference_as_percent_of_the_mean_size": 3.0, "mean_absolute_difference_in_changes_between_members_as_percent_of_their_mean_size": 4.8}, "PBEsol against r²SCAN": {"on_each_member's_sign": {"agree": 1, "disagree": 0, "too_close_to_tell": 2}, "on_each_pair's_order": {"agree": 2, "disagree": 0, "too_close_to_tell": 1}, "mean_difference": -0.0133, "mean_absolute_difference_as_percent_of_the_mean_size": 12.1, "mean_absolute_difference_in_changes_between_members_as_percent_of_their_mean_size": 9.5}}}]}